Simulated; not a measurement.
{"formula": "Mg15Si", "space_group": "P-6m2", "property": "Raman spectrum", "method": {"name": "harmonic modes at Γ, from force constants by perturbation theory in r²SCAN", "program": "The DFT code, with our own scripts for the modes and their symmetries", "known_error": "In our tests on 8 metals, half of 23 measured Raman lines were met within 2.1%, but three were 13 to 15% off."}, "notes": ["The lines' areas aren't calculated.", "The k-points can move a metal's low modes far: in our tests a denser mesh raised one by half in one metal, and made a large imaginary one real in another."], "caution": "Some of these results are doubtful; see the notes after them.", "values": {"lines_allowed_by_symmetry": 20, "strongest_line_cm-1": null, "strongest_line_percent_of_area": null, "strongest_line_efficiency_1e-9_per_cm_per_sr": null, "total_efficiency_1e-9_per_cm_per_sr": null, "lines": [{"frequency_cm-1": 90, "symmetry": "E″", "kinetic_energy_and_motion": "Mg 100%"}, {"frequency_cm-1": 95, "symmetry": "E′", "kinetic_energy_and_motion": "Mg 99%"}, {"frequency_cm-1": 113, "symmetry": "E′", "kinetic_energy_and_motion": "Mg 61%, Si 39%"}, {"frequency_cm-1": 134, "symmetry": "E′", "kinetic_energy_and_motion": "Si 50%, Mg 50%"}, {"frequency_cm-1": 144, "symmetry": "E″", "kinetic_energy_and_motion": "Mg 100%"}, {"frequency_cm-1": 149, "symmetry": "E′", "kinetic_energy_and_motion": "Mg 100%"}, {"frequency_cm-1": 166, "symmetry": "E′", "kinetic_energy_and_motion": "Mg 97%"}, {"frequency_cm-1": 171, "symmetry": "E″", "kinetic_energy_and_motion": "Mg 100%"}, {"frequency_cm-1": 176, "symmetry": "A1′", "kinetic_energy_and_motion": "Mg 100%"}, {"frequency_cm-1": 177, "symmetry": "E″", "kinetic_energy_and_motion": "Mg 100%"}, {"frequency_cm-1": 194, "symmetry": "A1′", "kinetic_energy_and_motion": "Mg 100%"}, {"frequency_cm-1": 196, "symmetry": "E′", "kinetic_energy_and_motion": "Mg 99%"}, {"frequency_cm-1": 223, "symmetry": "E″", "kinetic_energy_and_motion": "Mg 100%"}, {"frequency_cm-1": 230, "symmetry": "E′", "kinetic_energy_and_motion": "Mg 100%"}, {"frequency_cm-1": 252, "symmetry": "A1′", "kinetic_energy_and_motion": "Mg 100%"}, {"frequency_cm-1": 257, "symmetry": "E′", "kinetic_energy_and_motion": "Mg 100%"}, {"frequency_cm-1": 264, "symmetry": "E′", "kinetic_energy_and_motion": "Mg 100%"}, {"frequency_cm-1": 265, "symmetry": "A1′", "kinetic_energy_and_motion": "Mg 100%"}, {"frequency_cm-1": 276, "symmetry": "A1′", "kinetic_energy_and_motion": "Mg 100%"}, {"frequency_cm-1": 277, "symmetry": "E″", "kinetic_energy_and_motion": "Mg 100%"}], "optical_modes_by_where_symmetry_allows_them": {"Raman": "5A1′ + 6E″", "infrared": "6A2″", "Raman and infrared": "9E′", "neither Raman nor infrared": "A1″ + 3A2′"}}, "structure": {"cell": {"a": 6.283, "c": 10.193}, "sites": [["Mg", "1a", 0, 0, 0], ["Mg", "2h", "1/3", "2/3", 0.2478], ["Mg", "3j", 0.5016, 0.4984, 0], ["Mg", "3k", 0.4974, 0.5026, 0.5], ["Mg", "6n", 0.8354, 0.1646, 0.2578], ["Si", "1b", 0, 0, 0.5]], "relaxed_in": "r²SCAN", "starting_structure": "a calculated one from the Alexandria database"}, "ground_state": {"method": "r²SCAN", "program": "dft", "energy_above_hull_meV_per_atom": 68, "magnetic_order": "none"}, "notes_on_the_results": {"notes": ["In r²SCAN the crystal has no gap, so any laser would be in resonance.", "A separate calculation of its harmonic spectrum, by frozen waves, found no imaginary mode at its own wavevectors."]}, "run_times": {"this_property": ["r²SCAN DFPT Γ-point phonons with their ground state (16 atoms, 320 k-points): 32 min on 16 vCPUs (Intel Xeon)."]}}